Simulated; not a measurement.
{"formula": "PdPt7", "space_group": "Fm-3m", "property": "Bader charges", "method": {"name": "r²SCAN, with Bader's analysis of the density", "program": "our DFT code", "known_error": "In our tests on over 100 crystals, our DFT code's and VASP's mean charges of an element differed by 0.01 e in the median, and by about 0.3 e at most, in perchlorates, where our DFT code's match a calculation with all the electrons."}, "notes": ["A Bader charge is not an oxidation state: in a salt it's usually smaller, and in an alloy it also counts how the atoms share the space.", "Our own script averages the atoms' charges, and gives any maximum of the density on a bond between two like atoms of a non-metal or metalloid to those atoms.", "Electrons between the atoms, as in an electride, count as an atom's unless the density has a maximum there.", "The values leave out spin–orbit coupling."], "caution": "The crystal's structure or ground state is in some doubt; see the notes after the results.", "values": {"mean_charges_e": {"Pd": 0.19, "Pt": -0.03}, "mean_basin_volumes_Å3": {"Pd": 13.5, "Pt": 15.5}}, "structure": {"cell": {"a": 7.867}, "sites": [["Pd", "4a", 0, 0, 0], ["Pt", "4b", 0.5, 0.5, 0.5], ["Pt", "24d", 0, 0.25, 0.25]], "relaxed_in": "r²SCAN", "starting_structure": "a calculated one from the Open Quantum Materials Database"}, "ground_state": {"method": "r²SCAN", "program": "our DFT code", "energy_above_hull_meV_per_atom": 0, "magnetic_order": "ferromagnetic", "kind_of_order_is_decided_in_this_method": false}, "notes_on_the_results": {"notes": ["The remaining notes are on the crystal's structure and ground state.", "The magnetic order is undecided, since the lowest states are too close to rank with confidence. DFT often gives a metal weak moments that the real one lacks, so this one's may not be real."]}, "run_times": {"this_property": ["Our DFT code, r²SCAN single point with Bader charges (16 atoms, 512 k-points, spin-polarised): 72 s on 16 vCPUs (AMD EPYC)."]}}